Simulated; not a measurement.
{"formula": "ZnGa2Te4", "space_group": "I-4", "property": "point defect", "of": {"defect": "Li on Zn's site"}, "method": {"name": "HSE06 supercell at one k-point, with the atoms held where r²SCAN+rVV10 left them after a search in PBEsol, and corrected for its size", "program": "VASP 6.6.1, with our DFT code for the band gap and the permittivities, and pydefect 0.10.1 for the correction"}, "notes": ["Charges from +1 to −1 were calculated, in a supercell of 56 atoms whose images lie 11.9 Å apart. There, at one mean-value k-point, away from Γ, VASP relaxed eight defect structures with PBEsol, and then, with r²SCAN+rVV10, the best at each charge that the defect held. A relaxation stops, often at its first step in the second functional, once it is predicted to gain under 4 meV more in the first or 8 meV in the second, and that gain is counted. One that runs out of steps may have up to 50 meV left. The size correction (after Kumagai and Oba) uses a static permittivity of 11.4 to 11.9 by axis.", "Only the nearest neighbours are listed, so longer bonds may be left out.", "A shallow level's depth isn't the hybrid's own, since the model takes its mass and permittivity from the study in r²SCAN.", "The remaining notes are on the crystal's structure and ground state.", "The gap in r²SCAN+rVV10 is typically 20 to 30% too narrow, by our tests.", "With spin–orbit coupling a gap in r²SCAN+rVV10 is usually too narrow, so it needn't be nearer the real one than the gap without."], "caution": "Some of these results are doubtful; see the notes after them.", "values": {"host_band_gap_eV": 1.8, "stable_charges": [0, -1], "transition_levels": [{"charges": "0/-1", "above_valence_band_eV": 0.05, "below_conduction_band_eV": 1.76, "kind": "shallow acceptor"}]}, "structure": {"cell": {"a": 5.971, "c": 11.811}, "sites": [["Zn", "2a", 0, 0, 0], ["Ga", "2b", 0, 0, 0.5], ["Ga", "2c", 0, 0.5, 0.25], ["Te", "8g", 0.2327, 0.2645, 0.6335]], "relaxed_in": "r²SCAN+rVV10", "starting_structure": "a calculated one from the Materials Project"}, "ground_state": {"method": "r²SCAN+rVV10", "program": "our DFT code", "energy_above_hull_meV_per_atom": 0, "magnetic_order": "none"}, "notes_on_the_results": {"notes": ["VASP then ran HSE06 on two of the defect's structures and on the perfect cell, with the atoms held. Those are the states that were stable in r²SCAN or might become so, and the hybrid hasn't tested any other charge. The valence-band top is the perfect cell's highest level, moved by r²SCAN's step from its k-point to the true top, and the gap of 1.8 eV is HSE06's by our DFT code. These values leave out spin–orbit coupling, which narrows the ground state's gap by 0.27 eV.", "As the Fermi level rises through the gap, the defect's charge goes from 0 to −1. (0/−1) is shallow: no deeper state of its hole was found, and a hydrogen-like model with a calculated band mass of 0.46 free-electron masses binds it by roughly 0.046 eV. No positive state was found to be stable in the gap.", "Counting from the valence-band top, the study from r²SCAN+rVV10's energies, in the same gap, has (0/−1) shallow, about 0.046 eV from the valence-band top by a hydrogen-like model.", "At a charge of −1, it has 4 Te at 2.71 Å, where Zn had 4 Te at 2.65 Å.", "In HSE06 some of the charge is in a band at a charge of 0, so that state is left out.", "These further numbers aren't settled. A state at a charge of 0 isn't counted, since some of the charge is in a band. If it is counted, then by HSE06's own states, at 0 and −1, (0/−1) lies 0.10 eV above the valence-band top. The energy of so spread a hole depends on the cell. At its one k-point, the perfect crystal's highest filled level lies 0.14 eV below the valence-band top, and the hole gains up to 0.08 eV by exchange with itself."], "on_the_method": {"known_error": "Only two deep acceptors' levels were checked, which were 0.06 and 0.13 eV deeper than measured."}}, "run_times": {"this_property": ["Our DFT code, r²SCAN single point, 2 runs (7 atoms): 6 s (4×4×4 k-mesh) and 13 s (200 k-points) on 4 vCPUs.", "Our DFT code, r²SCAN single point with band energies, 2 runs (7 atoms, 4×4×4 k-mesh): 8 s (bands at 27 k-points) and 18 s (bands at 62 k-points) on 4 vCPUs.", "Our DFT code, HSE06 single point with band energies (7 atoms, 75 k-points, bands at 4 k-points): 1.8 min on 16 vCPUs (AMD EPYC).", "Our DFT code, r²SCAN single point with band energies (7 atoms, 5×5×5 k-mesh, bands at 4 k-points): 9 s on 4 vCPUs (AMD EPYC).", "Our DFT code, r²SCAN DFPT Γ-point phonons, permittivity and Born charges with their ground state (7 atoms, 75 k-points, 7×7×7 k-mesh for the density and further k-points of its own for the field's response): 65 s on 16 vCPUs (AMD EPYC).", "pydefect, finite-size charge corrections, 8 runs: 2 s each on 4 vCPUs, summing to 16 s.", "Its runs, timed or not, include those on the perfect crystal, and the semilocal search for the defect's structures."]}}